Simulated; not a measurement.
{"formula": "Ta14NbRu", "space_group": "Cmmm", "property": "plasma frequency and Fermi velocity", "method": {"name": "r²SCAN", "program": "The DFT code and BoltzTraP2 26.3.1", "known_error": "In our tests on 28 metals, its plasma frequencies missed the measured ones by 13% in the median and were mostly too high, most of all in the magnets Fe and FeSn, at 1.7 and 2.6 times the measured."}, "notes": ["BoltzTraP2 interpolated the bands from 13520 irreducible k-points. The sums over the Fermi surface are at 300 K, without spin–orbit coupling. The plasma frequency is Drude's, unscreened. All electrons are taken to have one mean free path λ, which isn't calculated. Correlations that make electrons heavier are left out."], "values": {"plasma_frequency_eV": 5.6, "rms_fermi_velocity_1e5_m_per_s": 4.5, "resistivity_times_mean_free_path_1e-16_ohm_m2": 7.63, "lowest_plasma_frequency_eV": 4.31, "highest_plasma_frequency_eV": 7.01, "resistivity_times_mean_free_path_along_best_axis_1e-16_ohm_m2": 4.97, "resistivity_times_mean_free_path_along_worst_axis_1e-16_ohm_m2": 12.4}, "structure": {"cell": {"a": 6.568, "b": 9.297, "c": 9.269}, "sites": [["Ta", "2a", 0, 0, 0], ["Ta", "2b", 0.5, 0, 0], ["Ta", "4e", 0.25, 0.25, 0], ["Ta", "4f", 0.25, 0.25, 0.5], ["Ta", "8n", 0, 0.2517, 0.2476], ["Ta", "8o", 0.247, 0, 0.2582], ["Nb", "2c", 0.5, 0, 0.5], ["Ru", "2d", 0, 0, 0.5]], "relaxed_in": "r²SCAN", "starting_structure": "a calculated one from the Alexandria database"}, "ground_state": {"method": "r²SCAN", "program": "dft", "energy_above_hull_meV_per_atom": 18, "magnetic_order": "none"}, "notes_on_the_results": {"notes": ["The plasma frequency is 7.01 eV along a, 5.14 along b and 4.31 along c, with a root mean square of 5.60. On their own k-mesh, these sums have 1.05 states per eV and atom at the Fermi level.", "The resistivity times λ is 4.97 × 10⁻¹⁶ Ω m² along a, 8.95 along b and 12.4 along c, with a harmonic mean of 7.63."]}, "run_times": {"this_property": ["r²SCAN single point with band energies, 36 runs (16 atoms, 144 k-points): from 14 s (bands at 55 k-points) to 75 s (bands at 320 k-points) on 16 vCPUs (AMD EPYC), summing to 32 min.", "BoltzTraP2, band interpolation and Boltzmann transport, 5 runs (16 atoms, 17 bands): from 6 s (55 irreducible k-points) to 32 s (2,316 irreducible k-points) on 4 vCPUs (Intel Xeon), summing to 62 s.", "BoltzTraP2, band interpolation and Boltzmann transport, 2 runs (16 atoms, 17 bands): 2.5 min (6,636 irreducible k-points) and 12 min (13,520 irreducible k-points) on 32 vCPUs (Intel Xeon).", "Together these used 16 vCPU-hours."]}}